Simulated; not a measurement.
{"formula": "Li7Ti5O12", "space_group": "P1", "property": "effective masses", "method": {"name": "r²SCAN+U without spin–orbit coupling or phonons, as the bare bands' conductivity masses, averaged over each edge's carriers at 300 K", "program": "The DFT code and BoltzTraP2 26.3.1"}, "notes": ["A carrier's mass is the harmonic mean over directions.", "The distance to the next band is the least at one k-point, among the states within 0.1 eV of the edge.", "A density-of-states mass is that of one band with both spins which would hold as many carriers.", "The moments are held in their order, which a real crystal may have lost at 300 K. Another order, even of nearly the same energy, can halve or double a heavy mass.", "Values are capped at 50 mₑ. A heavier mass is only rough, and the interpolation's noise can make it far too light.", "These masses can depend strongly on the U, and with the same U two codes differed by a quarter in one of our tests. Real carriers in such a crystal may hop as small polarons, which are left out.", "Coordinates of k are in the reciprocal axes of the conventional cell.", "The remaining notes are on the crystal's structure and ground state.", "r²SCAN+U can choose the wrong magnetic order, or give one to a crystal that really has none.", "A U can give moments to a compound with one d electron that really has none, as it does the metal SrVO₃, and VO₂, whose ions really pair.", "With a U, an order of the d orbitals can distort a crystal far more than it really does."], "caution": "Some of these results are doubtful; see the notes after them.", "structure": {"cell": {"a": 5.105, "b": 5.108, "c": 9.829, "alpha": 95.01, "beta": 94.9, "gamma": 119.98}, "sites": [["Li", "1a", 0, 0, 0], ["Li", "1a", 0.0706, 0.3995, 0.2458], ["Li", "1a", 0.15, 0.8057, 0.4894], ["Li", "1a", 0.3058, 0.6468, 1], ["Li", "1a", 0.4834, 0.4849, 0.4946], ["Li", "1a", 0.6594, 0.3055, 0], ["Li", "1a", 0.8275, 0.1533, 0.4891], ["Ti", "1a", 0.2254, 0.2208, 0.745], ["Ti", "1a", 0.4041, 0.0672, 0.2482], ["Ti", "1a", 0.5714, 0.9116, 0.7449], ["Ti", "1a", 0.7352, 0.7313, 0.2422], ["Ti", "1a", 0.9155, 0.5652, 0.745], ["O", "1a", 0.0323, 0.7205, 0.133], ["O", "1a", 0.1072, 0.0786, 0.3574], ["O", "1a", 0.1892, 0.5257, 0.6241], ["O", "1a", 0.2782, 0.9403, 0.8685], ["O", "1a", 0.3916, 0.3621, 0.133], ["O", "1a", 0.4651, 0.795, 0.3574], ["O", "1a", 0.5312, 0.1845, 0.6266], ["O", "1a", 0.6056, 0.6012, 0.851], ["O", "1a", 0.6739, 0.0027, 0.1329], ["O", "1a", 0.749, 0.4364, 0.3575], ["O", "1a", 0.8733, 0.868, 0.6265], ["O", "1a", 0.9458, 0.2746, 0.8714]], "relaxed_in": "r²SCAN+U (U = 1.4 eV on Ti)", "starting_structure": "a calculated one from the Materials Project"}, "values": {"electron_mass_mₑ": 5.0, "electron_masses_by_direction_mₑ": {"at 9° from the normal to the ac plane": 3.5, "at 5° from a": 3.8, "normal to the ab plane": 20}, "electron_density_of_states_mass_mₑ": 5.1, "effective_density_of_conduction_states_at_300_K_per_cm3": 2.9e+20, "conduction_bottom_at": "zone-boundary point k = (0, 0.5, −0.5)", "distance_to_the_next_conduction_band_of_its_spin_eV": 0.02, "distance_to_the_conduction_bottom_of_the_other_spin_eV": 0.04, "hole_mass_mₑ": 4.0, "hole_masses_by_direction_mₑ": {"at 4° from a": 2.5, "at 10° from the normal to the ac plane": 2.8, "normal to the ab plane": "over 50"}, "hole_density_of_states_mass_mₑ": 3.0, "effective_density_of_valence_states_at_300_K_per_cm3": 1.3e+20, "valence_top_at": "zone-boundary point k = (0, 0, 0.5)", "distance_to_the_next_valence_band_of_its_spin_eV": 0.33, "distance_to_the_valence_top_of_the_other_spin_eV": "over 3"}, "ground_state": {"method": "r²SCAN+U", "program": "dft", "energy_above_hull_meV_per_atom": 8, "magnetic_order": "ferromagnetic", "kind_of_order_is_decided_in_this_method": false}, "notes_on_the_results": {"notes": ["Holes, whose edge lies at the zone-boundary point k = (0, 0, 0.5): 2.55 mₑ at 4° from a, 2.84 at 10° from the normal to the ac plane and 240 normal to the ab plane, with a harmonic mean of 4.01. Their density-of-states mass, that of one band with both spins which would hold as many carriers as all their valleys do, is 3.01 mₑ. At the edge's own wavevector, the next band of its spin lies 0.42 eV lower. Among the states within 0.1 eV of the edge, that vertical distance falls to about 0.33 eV. The other spin's edge lies about 3.35 eV lower.", "The gap of these bands, 0.54 eV, is well under HSE06's, 1.29, but HSE06 can overstate the gaps of such compounds, so either may be the nearer.", "The real crystal may be a metal, without these band edges.", "The remaining notes are on the crystal's structure and ground state.", "The crystal's relaxation began in space group C2/m with 24 atoms in the primitive cell, and didn't keep that symmetry.", "The magnetic order is undecided, since the lowest states are too close to rank with confidence."], "on_the_method": {"known_error": "We have no test on magnets or on bands as narrow as its electrons' and holes', whose masses depend strongly on the functional and the U, and whose real carriers often hop as small polarons."}}, "run_times": {"this_property": ["r²SCAN+U single point with band energies, 4 runs (24 atoms, 224 k-points, spin-polarised): from 82 s (bands at 132 k-points) to 3.8 min (bands at 320 k-points) on 16 vCPUs (Intel Xeon), summing to 9.9 min.", "BoltzTraP2, band interpolation and Boltzmann transport (24 atoms, 10 bands, 402 irreducible k-points): 6 s on 4 vCPUs (Intel Xeon).", "Together these used 2.7 vCPU-hours."]}}